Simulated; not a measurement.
{"formula": "MgSiO3", "space_group": "Pbcn", "property": "spin–orbit splittings at the band edges", "method": {"name": "r²SCAN with spin–orbit coupling", "program": "dft", "known_error": "In our tests on 11 semiconductors with no atom heavier than tellurium, r²SCAN's split-off energies were typically 5% under the measured ones (in Carrier and Wei, arXiv:cond-mat/0403409), while its gaps are usually too narrow, and its spin splittings have had only one test against measurement (Sakano et al., arXiv:1205.3005)."}, "notes": ["The bands, and so the gap, were made self-consistent with spin–orbit coupling, with no atom moved.", "The crystal has an inversion, which with time reversal keeps every level twofold, so no band's spins are split.", "The remaining notes are on the crystal's structure and ground state.", "A real form can lie above another if it is made at high pressure or temperature. DFT can also misrank two forms, as r²SCAN puts rutile above anatase, and hcp Co above bcc.", "The gap in r²SCAN is typically 20 to 30% too narrow, by our tests."], "structure": {"cell": {"a": 9.263, "b": 8.725, "c": 5.318}, "sites": [["Mg", "4c", 0, 0.0962, 0.25], ["Mg", "4c", 0, 0.7371, 0.25], ["Si", "8d", 0.2078, 0.4088, 0.0663], ["O", "8d", 0.1181, 0.0939, 0.5783], ["O", "8d", 0.123, 0.2502, 0.0696], ["O", "8d", 0.1505, 0.4753, 0.79]], "relaxed_in": "r²SCAN", "starting_structure": "a calculated one from the Materials Project"}, "values": {"r²SCAN_gap_without_the_coupling_eV": 5.55, "r²SCAN_gap_with_the_coupling_eV": 5.55, "valence_top_at": "Γ", "conduction_bottom_at": "Γ", "valence_spin_splitting_meV": 0, "valence_spin_splitting_coefficient_α_eV_Å": 0, "conduction_spin_splitting_meV": 0, "conduction_spin_splitting_coefficient_α_eV_Å": 0}, "measured": ["Measured on MgSiO3 (enstatite, Pbca): band gap 8.8 eV (300 K, normal-incidence specular reflectance)."], "ground_state": {"method": "r²SCAN", "program": "dft", "energy_above_hull_meV_per_atom": 6, "magnetic_order": "none"}, "notes_on_the_results": {"notes": ["Without the coupling, neither edge is a threefold level that lies clear of the other bands, so no split-off energy is given.", "The remaining notes are on the crystal's structure and ground state.", "The crystal's relaxation began in space group Pna2_1 with 40 atoms in the primitive cell, and ended within 0.03 Å of the higher symmetry of space group Pbcn.", "The crystal lies 6 meV per atom above another structure of this formula, a measured one (COD 1548551) in space group P2_1/c."]}, "run_times": {"this_property": ["r²SCAN+SOC single point with band energies (40 atoms, 24 k-points, with a search for the band edges over many further k-points): 41 s on 16 vCPUs (AMD EPYC)."]}}